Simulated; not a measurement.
{"material": "amorphous Mg₀.₇Hf₀.₃O₁.₃ on SiGe", "family": "amorphous insulators on silicon, germanium and other cubic channels", "design": {"channel": "SiGe", "host": "Mg", "guest": "Hf", "share": 0.3, "nitrogen": 0}, "what": "one periodic stack of amorphous Mg₀.₇Hf₀.₃O₁.₃ and SiGe(001), with two interfaces", "formula": "Hf18Mg42Ge44O94Si44", "method": "A stack is periodic, with two abrupt interfaces on SiGe(001), and has no native oxide, interlayer, hydrogen or fixed charge. The insulator has just enough extra anions to take the electrons of the faces' cut bonds. The channel is an unstrained, ordered cell of eight atoms, and not a random alloy. The insulator was melted and quenched between the faces by the learned potential PET-MAD, with every mass set to 25 u, under restraints that keep the channel whole, its back bonds free of anions, the anions apart and the film unpolarised. Then r²SCAN relaxed it for up to about eight steps at one k-point, with the channel's inner planes held, and lined up the two sides by the potentials at their atoms. The insulator's edges are medians over 6 cells of the glass alone, which PET-MAD quenched and r²SCAN relaxed. They are from PBE0 with 1/ε∞ of exact exchange, in one snapshot of PET-MAD's zero-point and 300 K vibrations. The channel's edges are HSE06's at r²SCAN's lattice, with the valence edge raised as spin–orbit coupling raises r²SCAN's. The code is our DFT code, but for the channel's lattice and spin–orbit shift and the glass's ε∞, which are VASP's.", "check_against_measurements": {"summary": "This method failed its check, against internal photoemission from one group on 12 channels and photoemission from seven groups on silicon. Between channels, a change in the insulator's conduction edge over the channel's valence edge was 0.68 eV off (root mean square), where 0.5 was allowed and predicting no change gives 0.70. A change of insulator was 0.69 eV off for electrons, against 0.64, and 0.87 for holes, against 0.92. Without silica, both were about twice as far off as predicting no change. Against internal photoemission, the conduction edges of insulators other than silica lay 0.5 eV too low on silicon, on average, and 0.5 eV too high on germanium. Barriers for holes were 0.7 eV too high on average, and Al₂O₃'s and HfO₂'s on silicon 0.9 to 2.3 eV too high. Nine of the alloy channels weren't compared, SiGe among them. The channel's gap, which the barrier for electrons subtracts, is unchecked, as are the density, the permittivity and the bonds.", "properties": {}}, "caveats": ["The potential feels no long-range field, and it sets where the ions near the interface end up, and so the interface's dipole. Melting eight pairs again in r²SCAN moved their mean barriers by up to 0.7 eV, and the standard errors leave that out.", "A stack has a gap if r²SCAN gives it over 0.3 eV at its one k-point. The others are averaged in, and the mean is unsound if they are the majority.", "By our own rule, a cell is partly crystallised if its cations' strongest Bragg peak is over half a perfect crystal's. Glassy ones have 0.15 to 0.4 of it, and some lie between.", "The hybrid's gaps of these glasses can miss those of real films by about 2 eV either way. Silica's is 9.9 eV against a measured 8.9 (Afanas'ev and Stesmans, 2000)."], "this_stack": {"electron_barrier_ev": 1.802, "hole_barrier_ev": 3.314, "r2scan_gap_at_one_k_point_ev": 1.145}, "mean_of_all_stacks": {"electron_barrier_ev": 1.833, "hole_barrier_ev": 3.284, "percent_with_a_gap": 90.0}, "partly_crystallised": false, "strongest_bragg_peak_of_the_cations": 0.225, "mean_atom_of_the_channel_faces": {"bonds_to_insulator_anions": 2.062, "bonds_to_insulator_cations": 0.125, "bonds_along_the_face": 0.0, "share_with_under_four_bonds": 0.0}, "largest_force_left_ev_angstrom": 0.204, "quench_ps": 14.1, "structure_from_learned_potential": {"lattice_angstrom": [[11.106, 0.0, 0.0], [0.0, 11.106, 0.0], [0.0, 0.0, 31.411]], "sites_fractional": [["Si", 0.0064, 0.9558, 0.4448], ["Ge", 0.2699, 0.2609, 0.4444], ["Si", 0.0195, 0.5241, 0.4407], ["Ge", 0.2475, 0.7218, 0.4432], ["Si", 0.5294, 0.0284, 0.4458], ["Ge", 0.7373, 0.2449, 0.4434], ["Si", 0.4838, 0.4703, 0.4446], ["Ge", 0.782, 0.7694, 0.4362], ["Si", 0.1247, 0.3754, 0.4009], ["Ge", 0.3913, 0.1286, 0.3984], ["Si", 0.1338, 0.8641, 0.3965], ["Ge", 0.3896, 0.6146, 0.3985], ["Si", 0.6207, 0.3741, 0.3972], ["Ge", 0.8941, 0.1188, 0.4051], ["Si", 0.6271, 0.8851, 0.4004], ["Ge", 0.8927, 0.6293, 0.3924], ["Si", 0.0048, 0.2494, 0.3566], ["Ge", 0.2539, 0.0037, 0.3554], ["Si", 0.0106, 0.7539, 0.3501], ["Ge", 0.2479, 0.4999, 0.3546], ["Si", 0.5046, 0.252, 0.3521], ["Ge", 0.7538, 0.007, 0.3559], ["Si", 0.5072, 0.7531, 0.3559], ["Ge", 0.7494, 0.5025, 0.3543], ["Si", 0.1223, 0.125, 0.3094], ["Ge", 0.3778, 0.375, 0.3094], ["Si", 0.1223, 0.625, 0.3094], ["Ge", 0.3778, 0.875, 0.3094], ["Si", 0.6223, 0.125, 0.3094], ["Ge", 0.8778, 0.375, 0.3094], ["Si", 0.6223, 0.625, 0.3094], ["Ge", 0.8778, 0.875, 0.3094], ["Si", 0.0027, 0.0, 0.2652], ["Ge", 0.2472, 0.25, 0.2652], ["Si", 0.0027, 0.5, 0.2652], ["Ge", 0.2472, 0.75, 0.2652], ["Si", 0.5027, 0.0, 0.2652], ["Ge", 0.7472, 0.25, 0.2652], ["Si", 0.5027, 0.5, 0.2652], ["Ge", 0.7472, 0.75, 0.2652], ["Si", 0.1223, 0.375, 0.221], ["Ge", 0.3778, 0.125, 0.221], ["Si", 0.1223, 0.875, 0.221], ["Ge", 0.3778, 0.625, 0.221], ["Si", 0.6223, 0.375, 0.221], ["Ge", 0.8778, 0.125, 0.221], ["Si", 0.6223, 0.875, 0.221], ["Ge", 0.8778, 0.625, 0.221], ["Si", 0.0027, 0.25, 0.1768], ["Ge", 0.2472, 0.0, 0.1768], ["Si", 0.0027, 0.75, 0.1768], ["Ge", 0.2472, 0.5, 0.1768], ["Si", 0.5027, 0.25, 0.1768], ["Ge", 0.7472, 0.0, 0.1768], ["Si", 0.5027, 0.75, 0.1768], ["Ge", 0.7472, 0.5, 0.1768], ["Si", 0.1223, 0.125, 0.1326], ["Ge", 0.3778, 0.375, 0.1326], ["Si", 0.1223, 0.625, 0.1326], ["Ge", 0.3778, 0.875, 0.1326], ["Si", 0.6223, 0.125, 0.1326], ["Ge", 0.8778, 0.375, 0.1326], ["Si", 0.6223, 0.625, 0.1326], ["Ge", 0.8778, 0.875, 0.1326], ["Si", 0.0036, 0.0022, 0.0894], ["Ge", 0.2521, 0.2463, 0.0872], ["Si", 0.0095, 0.5029, 0.0871], ["Ge", 0.2477, 0.746, 0.0861], ["Si", 0.5032, 0.004, 0.0869], ["Ge", 0.7422, 0.2483, 0.088], ["Si", 0.5087, 0.4965, 0.087], ["Ge", 0.7494, 0.7453, 0.0874], ["Si", 0.137, 0.3809, 0.0432], ["Ge", 0.3925, 0.1391, 0.0398], ["Si", 0.121, 0.882, 0.0445], ["Ge", 0.3894, 0.622, 0.0419], ["Si", 0.617, 0.3633, 0.0406], ["Ge", 0.8813, 0.1286, 0.0462], ["Si", 0.6254, 0.8747, 0.0442], ["Ge", 0.8873, 0.6287, 0.042], ["Si", 0.9948, 0.2696, 0.0061], ["Ge", 0.2651, 0.9922, 0.9991], ["Si", 0.9896, 0.7769, 0.9991], ["Ge", 0.2938, 0.4755, 0.9928], ["Si", 0.5018, 0.2583, 0.9792], ["Ge", 0.7744, 0.978, 0.0008], ["Si", 0.4865, 0.7734, 0.0003], ["Ge", 0.7792, 0.4697, 0.0032], ["O", 0.7207, 0.6922, 0.6509], ["Mg", 0.7014, 0.4784, 0.768], ["O", 0.0644, 0.2439, 0.6284], ["Hf", 0.2843, 0.0416, 0.7735], ["Hf", 0.4262, 0.3949, 0.5716], ["O", 0.0399, 0.6192, 0.7205], ["O", 0.6034, 0.3923, 0.7136], ["Hf", 0.6002, 0.1047, 0.9098], ["Mg", 0.3318, 0.942, 0.6687], ["O", 0.3165, 0.1127, 0.6423], ["O", 0.1328, 0.9088, 0.7945], ["O", 0.8574, 0.1194, 0.7288], ["O", 0.5793, 0.4939, 0.886], ["O", 0.2273, 0.1872, 0.4919], ["O", 0.7396, 0.5081, 0.9491], ["Hf", 0.0062, 0.3227, 0.861], ["Mg", 0.2279, 0.2979, 0.7539], ["Mg", 0.2831, 0.0114, 0.4985], ["O", 0.8258, 0.3464, 0.7629], ["O", 0.2682, 0.5273, 0.9408], ["O", 0.2449, 0.784, 0.8924], ["O", 0.9371, 0.1611, 0.8211], ["Hf", 0.8772, 0.6565, 0.6802], ["Mg", 0.6352, 0.8417, 0.6697], ["Hf", 0.7084, 0.2332, 0.7267], ["Mg", 0.9154, 0.1634, 0.5888], ["O", 0.0853, 0.3489, 0.8011], ["Mg", 0.3865, 0.8382, 0.9247], ["O", 0.5197, 0.2435, 0.6282], ["O", 0.3928, 0.583, 0.6899], ["Hf", 0.4394, 0.4624, 0.7352], ["Mg", 0.1287, 0.609, 0.9161], ["O", 0.1382, 0.136, 0.7519], ["O", 0.5301, 0.7037, 0.5774], ["O", 0.2224, 0.7699, 0.7182], ["O", 0.098, 0.9879, 0.4829], ["O", 0.8994, 0.8654, 0.4613], ["Mg", 0.6686, 0.1276, 0.6363], ["O", 0.1779, 0.9171, 0.6393], ["Mg", 0.1871, 0.6154, 0.5262], ["O", 0.9914, 0.2612, 0.543], ["O", 0.9964, 0.7443, 0.6384], ["O", 0.7407, 0.3252, 0.4934], ["Hf", 0.5162, 0.5764, 0.8288], ["O", 0.6269, 0.2677, 0.9479], ["Hf", 0.0855, 0.5985, 0.6125], ["Mg", 0.4348, 0.1781, 0.6844], ["O", 0.0677, 0.7395, 0.5569], ["O", 0.21, 0.6903, 0.8041], ["Mg", 0.9459, 0.3451, 0.663], ["O", 0.6003, 0.1165, 0.697], ["O", 0.5266, 0.7362, 0.9517], ["Mg", 0.5535, 0.006, 0.7469], ["O", 0.3433, 0.3202, 0.7037], ["O", 0.8029, 0.5903, 0.734], ["Mg", 0.6175, 0.38, 0.6501], ["O", 0.2649, 0.0118, 0.8446], ["O", 0.6324, 0.124, 0.4659], ["Mg", 0.9584, 0.4847, 0.7516], ["Mg", 0.095, 0.8268, 0.6813], ["Mg", 0.6429, 0.6345, 0.9225], ["O", 0.381, 0.3747, 0.4593], ["O", 0.1807, 0.4934, 0.6501], ["O", 0.0067, 0.5838, 0.8028], ["O", 0.9259, 0.4891, 0.4773], ["O", 0.4732, 0.6257, 0.7669], ["O", 0.6731, 0.8734, 0.7323], ["Mg", 0.7442, 0.7399, 0.7662], ["Mg", 0.0909, 0.8458, 0.9138], ["O", 0.288, 0.3051, 0.5926], ["O", 0.4038, 0.8934, 0.7835], ["Hf", 0.9793, 0.2189, 0.76], ["O", 0.5376, 0.4153, 0.7932], ["O", 0.2288, 0.0005, 0.9424], ["Hf", 0.1852, 0.513, 0.8182], ["O", 0.0649, 0.1856, 0.9737], ["Mg", 0.2271, 0.3213, 0.6548], ["Mg", 0.597, 0.8587, 0.8643], ["Mg", 0.0018, 0.1253, 0.9228], ["O", 0.7715, 0.2797, 0.6622], ["Mg", 0.3973, 0.7533, 0.7317], ["Hf", 0.7335, 0.3712, 0.9022], ["Mg", 0.3903, 0.4256, 0.9025], ["O", 0.6339, 0.1497, 0.7807], ["O", 0.4667, 0.7451, 0.8525], ["O", 0.3763, 0.8677, 0.9871], ["Hf", 0.3045, 0.1146, 0.8956], ["O", 0.0341, 0.3451, 0.7174], ["O", 0.7031, 0.9984, 0.8653], ["Mg", 0.4528, 0.6578, 0.5223], ["Mg", 0.9588, 0.8617, 0.5916], ["Hf", 0.4284, 0.6605, 0.6291], ["Mg", 0.8216, 0.9053, 0.9052], ["Mg", 0.1237, 0.3318, 0.5751], ["Mg", 0.6572, 0.1995, 0.5289], ["O", 0.128, 0.6109, 0.4621], ["Mg", 0.5025, 0.2539, 0.8198], ["O", 0.8844, 0.8669, 0.9767], ["O", 0.4581, 0.8091, 0.6681], ["O", 0.8878, 0.7802, 0.8021], ["O", 0.6526, 0.2365, 0.8651], ["O", 0.2751, 0.017, 0.5612], ["O", 0.945, 0.8306, 0.717], ["Mg", 0.0754, 0.116, 0.5241], ["O", 0.7484, 0.1277, 0.5754], ["O", 0.6942, 0.6174, 0.8111], ["Mg", 0.7563, 0.1298, 0.8279], ["O", 0.8821, 0.2556, 0.9032], ["O", 0.8958, 0.365, 0.9867], ["O", 0.3449, 0.5251, 0.5414], ["O", 0.7548, 0.9628, 0.6476], ["O", 0.5479, 0.5355, 0.4851], ["Mg", 0.1511, 0.0779, 0.618], ["O", 0.4919, 0.245, 0.5435], ["O", 0.984, 0.9721, 0.893], ["O", 0.4444, 0.9754, 0.4816], ["O", 0.8523, 0.4578, 0.8621], ["Hf", 0.3009, 0.821, 0.8328], ["O", 0.264, 0.6923, 0.6059], ["O", 0.7377, 0.7494, 0.8863], ["Mg", 0.9229, 0.4234, 0.5346], ["O", 0.5114, 0.4906, 0.6171], ["O", 0.4504, 0.1406, 0.9502], ["O", 0.2617, 0.4742, 0.7593], ["O", 0.5425, 0.0056, 0.5979], ["Mg", 0.7096, 0.9515, 0.5849], ["O", 0.8041, 0.8133, 0.5675], ["O", 0.7212, 0.0153, 0.948], ["O", 0.348, 0.5093, 0.8472], ["O", 0.4035, 0.2518, 0.8765], ["Mg", 0.0639, 0.0299, 0.8395], ["Hf", 0.4176, 0.1212, 0.5882], ["O", 0.0195, 0.0249, 0.5778], ["Mg", 0.208, 0.8512, 0.581], ["O", 0.0785, 0.7282, 0.9625], ["O", 0.752, 0.6889, 0.4823], ["O", 0.3002, 0.7435, 0.4968], ["O", 0.3558, 0.1979, 0.7871], ["Mg", 0.7076, 0.668, 0.5876], ["Mg", 0.8829, 0.7075, 0.5261], ["Hf", 0.0477, 0.7527, 0.7702], ["O", 0.1285, 0.1879, 0.8811], ["O", 0.4107, 0.3713, 0.9673], ["O", 0.9992, 0.7038, 0.8848], ["O", 0.3822, 0.0317, 0.7197], ["Hf", 0.8706, 0.6485, 0.8485], ["O", 0.0798, 0.4957, 0.5598], ["O", 0.9335, 0.5176, 0.6438], ["Mg", 0.8219, 0.958, 0.7066], ["Mg", 0.2086, 0.5816, 0.7058], ["Mg", 0.7282, 0.516, 0.4943], ["O", 0.8021, 0.5511, 0.5508], ["O", 0.4693, 0.9786, 0.8928], ["O", 0.1092, 0.4637, 0.8758]]}, "structure_after_r2scan": {"lattice_angstrom": [[11.106, 0.0, 0.0], [0.0, 11.106, 0.0], [0.0, 0.0, 31.411]], "sites_fractional": [["Si", 0.9982, 0.9586, 0.4444], ["Ge", 0.2653, 0.2712, 0.4424], ["Si", 0.0079, 0.5214, 0.4393], ["Ge", 0.2297, 0.7237, 0.4409], ["Si", 0.5183, 0.0258, 0.4471], ["Ge", 0.7309, 0.2433, 0.4444], ["Si", 0.4761, 0.477, 0.4458], ["Ge", 0.7769, 0.7713, 0.4371], ["Si", 0.1201, 0.3782, 0.3995], ["Ge", 0.3839, 0.1304, 0.3997], ["Si", 0.1233, 0.8669, 0.3952], ["Ge", 0.3824, 0.6198, 0.3992], ["Si", 0.617, 0.3764, 0.399], ["Ge", 0.8899, 0.1227, 0.406], ["Si", 0.6218, 0.8844, 0.4017], ["Ge", 0.8849, 0.6321, 0.3924], ["Si", 0.0025, 0.2495, 0.3558], ["Ge", 0.2519, 0.0026, 0.3551], ["Si", 0.0062, 0.7512, 0.3493], ["Ge", 0.2462, 0.5001, 0.354], ["Si", 0.5028, 0.2507, 0.3529], ["Ge", 0.7511, 0.0058, 0.3565], ["Si", 0.5051, 0.7533, 0.3558], ["Ge", 0.7466, 0.5004, 0.3541], ["Si", 0.1223, 0.125, 0.3094], ["Ge", 0.3778, 0.375, 0.3094], ["Si", 0.1223, 0.625, 0.3094], ["Ge", 0.3778, 0.875, 0.3094], ["Si", 0.6223, 0.125, 0.3094], ["Ge", 0.8778, 0.375, 0.3094], ["Si", 0.6223, 0.625, 0.3094], ["Ge", 0.8778, 0.875, 0.3094], ["Si", 0.0027, 0.0, 0.2652], ["Ge", 0.2472, 0.25, 0.2652], ["Si", 0.0027, 0.5, 0.2652], ["Ge", 0.2472, 0.75, 0.2652], ["Si", 0.5027, 0.0, 0.2652], ["Ge", 0.7472, 0.25, 0.2652], ["Si", 0.5027, 0.5, 0.2652], ["Ge", 0.7472, 0.75, 0.2652], ["Si", 0.1223, 0.375, 0.221], ["Ge", 0.3778, 0.125, 0.221], ["Si", 0.1223, 0.875, 0.221], ["Ge", 0.3778, 0.625, 0.221], ["Si", 0.6223, 0.375, 0.221], ["Ge", 0.8778, 0.125, 0.221], ["Si", 0.6223, 0.875, 0.221], ["Ge", 0.8778, 0.625, 0.221], ["Si", 0.0027, 0.25, 0.1768], ["Ge", 0.2472, 0.0, 0.1768], ["Si", 0.0027, 0.75, 0.1768], ["Ge", 0.2472, 0.5, 0.1768], ["Si", 0.5027, 0.25, 0.1768], ["Ge", 0.7472, 0.0, 0.1768], ["Si", 0.5027, 0.75, 0.1768], ["Ge", 0.7472, 0.5, 0.1768], ["Si", 0.1223, 0.125, 0.1326], ["Ge", 0.3778, 0.375, 0.1326], ["Si", 0.1223, 0.625, 0.1326], ["Ge", 0.3778, 0.875, 0.1326], ["Si", 0.6223, 0.125, 0.1326], ["Ge", 0.8778, 0.375, 0.1326], ["Si", 0.6223, 0.625, 0.1326], ["Ge", 0.8778, 0.875, 0.1326], ["Si", 0.0008, 0.0028, 0.0892], ["Ge", 0.2515, 0.246, 0.0882], ["Si", 0.0071, 0.5018, 0.0873], ["Ge", 0.2463, 0.7464, 0.0865], ["Si", 0.5009, 0.0039, 0.0871], ["Ge", 0.7411, 0.2487, 0.088], ["Si", 0.5072, 0.4963, 0.0869], ["Ge", 0.7474, 0.7453, 0.088], ["Si", 0.1304, 0.3734, 0.0442], ["Ge", 0.3875, 0.137, 0.0399], ["Si", 0.1152, 0.8781, 0.0447], ["Ge", 0.3819, 0.6181, 0.0416], ["Si", 0.6135, 0.3611, 0.0402], ["Ge", 0.8754, 0.1263, 0.0451], ["Si", 0.6189, 0.8704, 0.0445], ["Ge", 0.8793, 0.624, 0.0425], ["Si", 0.9884, 0.2668, 0.0046], ["Ge", 0.257, 0.9929, 0.0015], ["Si", 0.9816, 0.7706, 0.0011], ["Ge", 0.2806, 0.4684, 0.9947], ["Si", 0.4917, 0.2556, 0.9816], ["Ge", 0.7662, 0.973, 0.0016], ["Si", 0.4763, 0.7712, 0.0005], ["Ge", 0.7717, 0.4665, 0.0023], ["O", 0.6974, 0.679, 0.6507], ["Mg", 0.6691, 0.4645, 0.7672], ["O", 0.0458, 0.2395, 0.6289], ["Hf", 0.2552, 0.0308, 0.7695], ["Hf", 0.3988, 0.4035, 0.5603], ["O", 0.0059, 0.5992, 0.7205], ["O", 0.57, 0.3804, 0.712], ["Hf", 0.5843, 0.0975, 0.9118], ["Mg", 0.3327, 0.9462, 0.6567], ["O", 0.2796, 0.1291, 0.6404], ["O", 0.107, 0.8964, 0.7948], ["O", 0.8257, 0.106, 0.7278], ["O", 0.5544, 0.4864, 0.8862], ["O", 0.218, 0.2136, 0.4903], ["O", 0.7233, 0.5009, 0.9486], ["Hf", 0.9758, 0.3057, 0.8596], ["Mg", 0.1947, 0.2872, 0.7518], ["Mg", 0.2745, 0.9502, 0.5023], ["O", 0.7915, 0.3311, 0.7634], ["O", 0.2378, 0.509, 0.9428], ["O", 0.2247, 0.7951, 0.8916], ["O", 0.9057, 0.147, 0.8203], ["Hf", 0.8538, 0.6427, 0.6812], ["Mg", 0.6051, 0.8192, 0.6713], ["Hf", 0.6779, 0.2217, 0.7247], ["Mg", 0.8785, 0.1185, 0.5747], ["O", 0.0546, 0.3343, 0.8002], ["Mg", 0.3557, 0.8515, 0.9275], ["O", 0.4944, 0.2305, 0.6283], ["O", 0.3599, 0.5709, 0.6878], ["Hf", 0.4079, 0.4536, 0.7344], ["Mg", 0.0851, 0.573, 0.9208], ["O", 0.106, 0.1224, 0.7499], ["O", 0.4961, 0.7105, 0.5784], ["O", 0.181, 0.7459, 0.7231], ["O", 0.0937, 0.9843, 0.4823], ["O", 0.8886, 0.873, 0.4615], ["Mg", 0.6391, 0.1137, 0.6354], ["O", 0.1646, 0.9159, 0.6435], ["Mg", 0.1509, 0.61, 0.5246], ["O", 0.9733, 0.2318, 0.541], ["O", 0.9703, 0.7394, 0.6375], ["O", 0.7328, 0.318, 0.4962], ["Hf", 0.486, 0.5679, 0.8278], ["O", 0.6181, 0.2607, 0.9501], ["Hf", 0.05, 0.5844, 0.61], ["Mg", 0.4073, 0.1732, 0.6839], ["O", 0.0304, 0.7145, 0.5539], ["O", 0.1779, 0.6776, 0.808], ["Mg", 0.9184, 0.331, 0.6606], ["O", 0.5726, 0.1008, 0.696], ["O", 0.5095, 0.7354, 0.9514], ["Mg", 0.5214, 0.9926, 0.7456], ["O", 0.3131, 0.3142, 0.7029], ["O", 0.7705, 0.5769, 0.7335], ["Mg", 0.584, 0.3712, 0.6475], ["O", 0.2479, 0.0066, 0.8412], ["O", 0.6229, 0.123, 0.4653], ["Mg", 0.9243, 0.4686, 0.7523], ["Mg", 0.0748, 0.8205, 0.6816], ["Mg", 0.6199, 0.6258, 0.9222], ["O", 0.3756, 0.3813, 0.4616], ["O", 0.1522, 0.4831, 0.6474], ["O", 0.9786, 0.5688, 0.8025], ["O", 0.9153, 0.4781, 0.4752], ["O", 0.4416, 0.6171, 0.7657], ["O", 0.643, 0.8586, 0.7326], ["Mg", 0.7152, 0.7255, 0.7663], ["Mg", 0.0591, 0.8169, 0.9101], ["O", 0.2692, 0.3114, 0.5863], ["O", 0.3739, 0.8824, 0.7795], ["Hf", 0.9478, 0.205, 0.759], ["O", 0.5048, 0.4059, 0.7923], ["O", 0.2279, 0.0015, 0.945], ["Hf", 0.1569, 0.4995, 0.819], ["O", 0.0519, 0.1839, 0.9701], ["Mg", 0.2098, 0.3127, 0.6509], ["Mg", 0.5699, 0.8508, 0.8654], ["Mg", 0.9739, 0.1122, 0.9229], ["O", 0.7396, 0.2681, 0.6612], ["Mg", 0.3605, 0.7448, 0.7301], ["Hf", 0.7063, 0.3634, 0.9013], ["Mg", 0.3629, 0.4167, 0.9028], ["O", 0.6006, 0.1387, 0.7797], ["O", 0.4428, 0.7389, 0.8492], ["O", 0.3655, 0.8664, 0.9908], ["Hf", 0.2783, 0.1069, 0.893], ["O", 0.9985, 0.3326, 0.7172], ["O", 0.6795, 0.9893, 0.8656], ["Mg", 0.4251, 0.6711, 0.5216], ["Mg", 0.8582, 0.8676, 0.6118], ["Hf", 0.3849, 0.6521, 0.6275], ["Mg", 0.7968, 0.8964, 0.9025], ["Mg", 0.0952, 0.318, 0.5752], ["Mg", 0.6307, 0.1918, 0.5265], ["O", 0.1157, 0.6103, 0.4609], ["Mg", 0.4695, 0.2437, 0.818], ["O", 0.8767, 0.8623, 0.9803], ["O", 0.4277, 0.7927, 0.6674], ["O", 0.8608, 0.766, 0.8017], ["O", 0.622, 0.2275, 0.8655], ["O", 0.2314, 0.0366, 0.5572], ["O", 0.9171, 0.8174, 0.7159], ["Mg", 0.1012, 0.1219, 0.5197], ["O", 0.704, 0.0954, 0.5719], ["O", 0.6666, 0.6022, 0.8112], ["Mg", 0.7233, 0.1213, 0.8264], ["O", 0.8534, 0.2422, 0.9033], ["O", 0.8949, 0.3692, 0.9862], ["O", 0.3125, 0.5414, 0.5369], ["O", 0.7238, 0.942, 0.6468], ["O", 0.5309, 0.538, 0.4894], ["Mg", 0.1126, 0.0729, 0.624], ["O", 0.4714, 0.2446, 0.5419], ["O", 0.962, 0.9553, 0.8932], ["O", 0.4435, 0.9745, 0.4868], ["O", 0.8262, 0.4434, 0.8605], ["Hf", 0.2747, 0.8141, 0.8314], ["O", 0.2206, 0.6897, 0.6071], ["O", 0.714, 0.7398, 0.8857], ["Mg", 0.8969, 0.4015, 0.5307], ["O", 0.48, 0.4841, 0.6099], ["O", 0.4395, 0.1405, 0.9514], ["O", 0.2308, 0.463, 0.7599], ["O", 0.4763, 0.9921, 0.604], ["Mg", 0.6288, 0.9241, 0.5799], ["O", 0.7516, 0.8016, 0.569], ["O", 0.7107, 0.0064, 0.9486], ["O", 0.3202, 0.5016, 0.8482], ["O", 0.3687, 0.2486, 0.8758], ["Mg", 0.0377, 0.0188, 0.8392], ["Hf", 0.3789, 0.1332, 0.5862], ["O", 0.9789, 0.985, 0.5914], ["Mg", 0.1119, 0.8476, 0.588], ["O", 0.0591, 0.7138, 0.9627], ["O", 0.7451, 0.6877, 0.4825], ["O", 0.2793, 0.7658, 0.4941], ["O", 0.3252, 0.1874, 0.7839], ["Mg", 0.6713, 0.6485, 0.5881], ["Mg", 0.8577, 0.7053, 0.5321], ["Hf", 0.0253, 0.7362, 0.7695], ["O", 0.0979, 0.1691, 0.8793], ["O", 0.4003, 0.3704, 0.9696], ["O", 0.9725, 0.6764, 0.8857], ["O", 0.3524, 0.0209, 0.715], ["Hf", 0.8418, 0.6338, 0.8469], ["O", 0.0494, 0.4767, 0.5583], ["O", 0.9043, 0.5063, 0.6431], ["Mg", 0.7894, 0.9436, 0.7082], ["Mg", 0.1737, 0.5625, 0.7046], ["Mg", 0.7125, 0.5169, 0.4939], ["O", 0.7775, 0.5389, 0.5514], ["O", 0.4498, 0.9761, 0.8939], ["O", 0.083, 0.4415, 0.8763]]}, "definitions": "The barrier for holes is the channel's valence edge less the insulator's, and that for electrons is the insulator's conduction edge less the channel's. By our own rule, the glass's valence edge passes over one filled level for every 20 anions, which in oxides usually puts it 0.2 to 0.7 eV under the highest, and with nitrogen can put it further. Its conduction edge passes over up to as many empty levels that are spread over fewer than ten atoms.", "run_times": ["r²SCAN and HSE06 on the channel's crystal in our DFT code (8 atoms): 40 s on 16 vCPUs (AMD EPYC).", "melt, quench and vibrations of the glass with PET-MAD, 6 runs (115 atoms): 2,476 to 5,601 s each on 4 vCPUs (AMD EPYC).", "r²SCAN relaxation of the glass in our DFT code, 6 runs (115 atoms): 113 to 581 s each on 16 vCPUs (AMD EPYC, Intel Xeon).", "levels of the glass in our DFT code, once with HSE06 and twice with dielectric-dependent PBE0, 6 runs (115 atoms): 352 to 670 s each on 16 vCPUs (AMD EPYC, Intel Xeon).", "melt and quench of the insulator on the channel with PET-MAD, 10 runs (242 atoms): 709 to 1,594 s each on 16 vCPUs (AMD EPYC, Intel Xeon).", "r²SCAN relaxation of the stack in our DFT code, 10 runs (242 atoms): 151 to 756 s each on 16 vCPUs (AMD EPYC, Intel Xeon)."]}